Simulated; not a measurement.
{"material": "Rh(111) on In₂O₃(110) (bixbyite structure)", "family": "metal films on oxides and halides", "design": {"metal": "Rh(111)", "substrate": "In2O3(110)"}, "interface": "Rh(111) on In₂O₃(110) (bixbyite structure)", "metal_structure": "fcc", "model": "A clean film on a clean face, at 0 K. It is strained to a common cell with at least six of its atoms to a layer, and never to a smaller one or a multiple of that, even where the two lattices match, so it usually meets the face at many different sites. The work of adhesion is the work to part them, or twice the metal's surface energy if that is less. The contact angle follows from it by the Young–Dupré equation.", "method": "r²SCAN+rVV10 with PAW at 450 eV, in the DFT code. The learned potential PET-MAD searched for the face's reconstruction and the film's placing, and DFT relaxed the lowest that it found, with the ceramic's lower half held and the film's outer layers rigid. There is no dipole correction. Each material's crystal and surface energy, and an insulator's band edges, were calculated once beforehand, and aren't among this design's timed runs.", "check_against_measurements": {"summary": "The work of adhesion was compared with published wetting, mostly read at second hand (Harding 1970, Ogino 1973, Li 1992, Gladkikh 2015, and others). Nearly all is of liquid drops, whose works were divided by 0.78, the median ratio of the liquids' measured tensions to the calculated surface energies. On 46 pairs, changes were 0.73 J/m² off, against 0.84 for predicting none, but changes of substrate alone were no better than predicting none, and Fe, Co and Ni on silica came out about 1 J/m² too low. So the least change is supported only for a change of metal. A single contact angle, fitted to all pairs, does better, at 0.60. Pairs that reacted in the laboratory were left out, though some are allowed here, such as Ti on MgO. The angle was not scored, and the height and the barrier are unchecked. Three pairs that were found later, on Y₂O₃ and BaTiO₃, were missed by 0.4 to 0.6 J/m², and leave those figures nearly as they are. Only 16 of the listed crystals were compared, so the rest are unchecked, as are films of Sb, Bi and compounds.", "properties": {"work of adhesion": {"bar": "missed, with an error in a change of 0.73 J/m² where at most 0.45 was allowed, and 73% of signs right where 80% were needed", "least_change_taken_as_resolved": "0.8 J/m²"}}, "failed": {"a work of adhesion's change between two substrates": "an error in a change of 0.68 J/m², against a bar of 0.45 and 0.60 for predicting no change"}}, "known_limit": "The work to part is the strained film's, while the metal's surface energy is the unstrained one. The contact angle, the cap on the work of adhesion and any interface energy therefore mix the two, and may be biased where the strain changes the film's area by over 5%, as it does in this cell. The size of that bias wasn't calculated.", "warnings": ["A barrier below about 1 eV may be no barrier at all, since r²SCAN's Fermi level stops near its own conduction edge, which lies up to 0.8 eV below HSE06's."], "work_of_adhesion_J_per_m2": 1.87, "work_to_part_J_per_m2": 1.87, "work_to_part_before_sides_relax_J_per_m2": 2.41, "work_to_part_by_PET_MAD_J_per_m2": 1.41, "contact_angle_degrees": 107, "metal_surface_energy_J_per_m2": 2.67, "ceramic_surface_energy_mean_of_both_faces_J_per_m2": 1.53, "first_layer_above_highest_ceramic_atom_angstrom": 1.78, "first_layer_to_nearest_ceramic_atom": {"Rh–O": {"least_angstrom": 2.05, "mean_angstrom": 2.63}, "Rh–In": {"least_angstrom": 2.52, "mean_angstrom": 2.94}}, "in_the_top_angstrom_of_a_cell_of_the_bare_face": "6 O and 4 In", "area_angstrom2": 145.1, "film_principal_strains": [0.0638, -0.0024], "angle_as_laid_between_film_shortest_in_plane_bond_and_face_shortest_repeat_degrees": 8.0, "k_mesh": [3, 2, 1], "electron_barrier_with_HSE06_edges_eV": 0.06, "ceramic_HSE06_gap_on_its_mesh_eV": 2.65, "barrier_range_over_the_middle_atoms_eV": 0.4, "barrier_definition": "The bulk's HSE06 conduction edge, lined up on the electrostatic potential at the slab's middle atoms, less the slab's r²SCAN+rVV10 Fermi level. The range is the span of those atoms' line-ups. That span is between single sites of a thin, relaxed slab, and isn't the mean's error. In 173 test designs the innermost atoms alone moved the mean by at most about 0.25 eV.", "bulk_HSE06_and_r2SCAN_edges_seconds_on_16_CPUs": 905, "structure_relaxed_by_PET_MAD": {"cell_angstrom": [[5.848, 8.27, 0.0], [-11.695, 8.27, 0.0], [0.0, 0.0, 32.585]], "elements": ["O", "O", "O", "O", "In", "In", "O", "O", "In", "In", "In", "In", "O", "O", "In", "In", "O", "O", "O", "O", "In", "In", "O", "O", "O", "O", "O", "O", "In", "In", "In", "In", "O", "O", "O", "O", "O", "O", "In", "In", "O", "O", "O", "O", "In", "In", "O", "O", "In", "In", "In", "In", "O", "O", "In", "In", "O", "O", "O", "O", "In", "In", "O", "O", "O", "O", "O", "O", "In", "In", "In", "In", "O", "O", "O", "O", "O", "O", "In", "In", "O", "O", "O", "O", "In", "In", "O", "O", "In", "In", "In", "In", "O", "O", "In", "In", "O", "O", "O", "O", "In", "In", "O", "O", "O", "O", "O", "O", "In", "In", "In", "In", "O", "O", "O", "O", "O", "O", "In", "In", "O", "O", "O", "O", "In", "In", "O", "O", "In", "In", "In", "In", "O", "O", "In", "In", "O", "O", "O", "O", "In", "In", "O", "O", "O", "O", "O", "O", "In", "In", "In", "In", "O", "O", "O", "O", "O", "O", "In", "In", "Rh", "Rh", "Rh", "Rh", "Rh", "Rh", "Rh", "Rh", "Rh", "Rh", "Rh", "Rh", "Rh", "Rh", "Rh", "Rh", "Rh", "Rh", "Rh", "Rh", "Rh", "Rh", "Rh", "Rh", "Rh", "Rh", "Rh", "Rh", "Rh", "Rh", "Rh", "Rh", "Rh", "Rh", "Rh", "Rh", "Rh", "Rh", "Rh", "Rh", "Rh", "Rh", "Rh", "Rh", "Rh", "Rh", "Rh", "Rh", "Rh", "Rh", "Rh", "Rh", "Rh", "Rh", "Rh", "Rh", "Rh", "Rh", "Rh", "Rh", "Rh", "Rh", "Rh", "Rh", "Rh", "Rh", "Rh", "Rh", "Rh", "Rh", "Rh", "Rh", "Rh", "Rh", "Rh", "Rh", "Rh", "Rh", "Rh", "Rh", "Rh", "Rh", "Rh", "Rh", "Rh", "Rh", "Rh", "Rh"], "positions_angstrom": [[-5.221, 8.37, 5.5], [3.55, 8.37, 5.5], [-7.953, 10.324, 5.558], [0.818, 10.324, 5.558], [-10.026, 10.097, 5.794], [-1.255, 10.097, 5.794], [-5.594, 14.026, 5.714], [-2.67, 5.756, 5.714], [-7.319, 8.248, 5.914], [1.453, 8.248, 5.914], [-1.456, 4.133, 5.922], [-4.379, 12.403, 5.922], [-0.337, 2.392, 5.707], [-3.261, 10.662, 5.707], [4.131, 6.4, 6.093], [-4.64, 6.4, 6.093], [2.006, 6.178, 6.046], [-6.766, 6.178, 6.046], [-0.716, 8.102, 6.023], [-9.488, 8.102, 6.023], [-4.563, 9.436, 7.237], [-1.639, 1.166, 7.237], [-0.419, 5.175, 7.426], [-3.342, 13.445, 7.426], [1.941, 2.932, 7.524], [-0.983, 11.202, 7.524], [-5.404, 11.446, 7.482], [-2.48, 3.176, 7.482], [-7.52, 11.087, 7.577], [1.252, 11.087, 7.577], [-1.666, 6.943, 7.495], [-4.59, 15.213, 7.495], [-7.813, 13.185, 7.729], [-4.889, 4.915, 7.729], [-6.687, 9.05, 7.808], [2.084, 9.05, 7.808], [5.048, 7.526, 7.733], [-3.724, 7.526, 7.733], [1.675, 5.075, 7.827], [-7.096, 5.075, 7.827], [-9.633, 8.266, 9.02], [-0.861, 8.266, 9.02], [-3.616, 10.112, 9.082], [-0.692, 1.842, 9.082], [-1.258, 3.982, 9.168], [-4.182, 12.252, 9.168], [2.256, 6.555, 9.336], [-6.516, 6.555, 9.336], [1.457, 2.078, 9.428], [-1.467, 10.348, 9.428], [-7.294, 14.472, 9.388], [-4.37, 6.202, 9.388], [-5.154, 14.119, 9.417], [-2.23, 5.849, 9.417], [-7.517, 8.417, 9.639], [1.255, 8.417, 9.639], [-8.092, 10.565, 9.661], [0.68, 10.565, 9.661], [0.834, 4.162, 9.713], [-2.09, 12.432, 9.713], [-1.653, 7.364, 10.9], [-4.577, 15.634, 10.9], [-7.909, 13.163, 11.02], [-4.986, 4.893, 11.02], [-4.985, 11.644, 11.035], [-2.061, 3.374, 11.035], [4.91, 7.481, 11.066], [-3.862, 7.481, 11.066], [-4.188, 9.584, 11.177], [-1.264, 1.314, 11.177], [1.66, 5.449, 11.177], [-7.112, 5.449, 11.177], [-6.275, 9.175, 11.279], [2.497, 9.175, 11.279], [-10.742, 9.514, 11.336], [-1.97, 9.514, 11.336], [0.427, 7.261, 11.34], [-8.344, 7.261, 11.34], [-7.112, 11.231, 11.419], [-4.188, 2.961, 11.419], [0.684, 4.24, 12.67], [-2.212, 12.505, 12.675], [-1.965, 6.226, 12.712], [-4.882, 14.497, 12.704], [-7.108, 14.335, 12.708], [-4.185, 6.067, 12.718], [-8.34, 10.18, 12.929], [0.44, 10.194, 12.956], [-1.466, 4.126, 12.99], [-4.37, 12.4, 12.972], [-7.3, 8.268, 12.951], [1.47, 8.273, 12.96], [2.5, 6.358, 13.043], [-6.268, 6.36, 13.039], [1.268, 2.189, 13.226], [-1.649, 10.457, 13.233], [-3.858, 10.296, 13.248], [-0.946, 2.025, 13.254], [-6.523, 12.295, 13.31], [-3.613, 4.029, 13.365], [1.251, 5.287, 14.501], [-1.641, 13.577, 14.513], [-6.262, 9.285, 14.608], [2.497, 9.295, 14.649], [4.904, 7.039, 14.596], [-3.876, 7.017, 14.625], [0.427, 7.35, 14.644], [-8.322, 7.353, 14.66], [-1.657, 6.957, 14.734], [-4.565, 15.216, 14.726], [-7.51, 11.101, 14.748], [1.256, 11.111, 14.814], [-10.723, 9.051, 14.916], [-1.964, 9.079, 14.956], [-0.884, 4.856, 14.99], [-3.767, 13.142, 14.951], [2.067, 3.365, 14.964], [-0.854, 11.656, 14.99], [-4.174, 9.15, 14.993], [-1.248, 0.895, 15.01], [-6.712, 12.429, 16.255], [-3.818, 4.12, 16.477], [2.256, 5.963, 16.253], [-6.448, 5.986, 16.28], [1.654, 8.116, 16.293], [-7.102, 8.148, 16.283], [-0.641, 2.356, 16.576], [-3.645, 10.664, 16.546], [4.393, 6.215, 16.525], [-4.357, 6.219, 16.612], [-10.186, 10.319, 16.62], [-1.478, 10.426, 16.651], [-8.052, 10.017, 16.625], [0.643, 9.961, 16.643], [-4.61, 12.53, 16.825], [-1.684, 4.201, 16.876], [-2.249, 6.458, 16.79], [-5.149, 14.679, 16.793], [3.783, 8.236, 16.903], [-4.996, 8.265, 16.905], [-7.578, 11.568, 18.063], [-4.593, 2.997, 18.218], [-10.669, 9.033, 18.312], [-2.046, 9.226, 18.377], [0.813, 7.456, 18.119], [-7.947, 7.479, 18.095], [2.01, 3.397, 18.271], [-0.788, 11.804, 18.272], [1.595, 5.474, 18.228], [-7.088, 5.564, 18.28], [-4.223, 9.575, 18.314], [-1.106, 1.138, 18.343], [-0.614, 5.013, 18.52], [-3.362, 13.142, 18.475], [3.854, 5.5, 18.521], [-4.848, 5.876, 18.869], [-5.562, 11.316, 18.543], [-2.529, 2.731, 18.512], [-1.264, 7.202, 18.426], [-9.962, 7.048, 18.474], [-1.362, 17.356, 20.622], [-2.386, 14.781, 20.713], [2.366, 20.567, 20.483], [1.258, 17.622, 20.804], [-3.044, 19.625, 20.558], [-4.089, 17.15, 20.577], [-5.138, 14.369, 20.727], [-0.209, 19.925, 20.588], [-5.639, 19.267, 20.677], [-6.697, 16.574, 20.722], [-1.903, 22.274, 20.554], [-7.151, 21.521, 20.558], [-8.312, 19.012, 20.581], [-3.487, 24.533, 20.641], [-4.544, 21.889, 20.825], [-8.785, 23.767, 20.673], [-9.964, 21.22, 20.5], [-10.945, 18.413, 20.686], [-6.077, 24.143, 20.792], [0.259, 15.157, 20.59], [-12.579, 20.534, 20.588], [-7.762, 26.308, 20.524], [-0.195, 18.412, 22.789], [-1.178, 15.78, 22.754], [-2.287, 13.128, 22.731], [2.518, 18.875, 22.69], [-1.743, 20.627, 22.675], [-2.835, 18.029, 22.714], [-3.894, 15.442, 22.778], [0.902, 20.995, 22.777], [-4.418, 20.262, 22.84], [-5.491, 17.666, 22.792], [-6.559, 14.958, 22.81], [-6.033, 22.519, 22.831], [-7.086, 19.918, 22.752], [-8.15, 17.344, 22.732], [-3.306, 22.931, 22.782], [-7.611, 24.808, 22.771], [-8.652, 22.115, 22.726], [-9.745, 19.612, 22.708], [-4.899, 25.185, 22.854], [-10.255, 24.339, 22.846], [-11.353, 21.754, 22.754], [-12.404, 19.102, 22.778], [1.054, 19.433, 24.898], [-0.009, 16.801, 24.898], [-1.072, 14.17, 24.898], [-2.135, 11.539, 24.898], [-0.54, 21.688, 24.898], [-1.604, 19.057, 24.898], [-2.667, 16.426, 24.898], [-3.73, 13.794, 24.898], [-3.198, 21.312, 24.898], [-4.262, 18.681, 24.898], [-5.325, 16.049, 24.898], [-4.793, 23.568, 24.898], [-5.856, 20.936, 24.898], [-6.92, 18.305, 24.898], [-7.983, 15.674, 24.898], [-6.388, 25.823, 24.898], [-7.451, 23.192, 24.898], [-8.514, 20.56, 24.898], [-9.578, 17.929, 24.898], [-9.046, 25.447, 24.898], [-10.109, 22.816, 24.898], [-11.172, 20.184, 24.898], [-1.426, 17.428, 27.085], [-2.49, 14.796, 27.085], [2.295, 20.435, 27.085], [1.232, 17.804, 27.085], [-3.021, 19.683, 27.085], [-4.084, 17.052, 27.085], [-5.148, 14.421, 27.085], [-0.363, 20.059, 27.085], [-5.679, 19.307, 27.085], [-6.742, 16.676, 27.085], [-1.958, 22.315, 27.085], [-7.274, 21.563, 27.085], [-8.337, 18.932, 27.085], [-3.553, 24.57, 27.085], [-4.616, 21.939, 27.085], [-8.869, 23.818, 27.085], [-9.932, 21.187, 27.085], [-10.995, 18.556, 27.085], [-6.211, 24.194, 27.085], [0.168, 15.172, 27.085], [-12.59, 20.811, 27.085], [-7.806, 26.45, 27.085]]}, "structure_relaxed_by_DFT": {"cell_angstrom": [[5.848, 8.27, 0.0], [-11.695, 8.27, 0.0], [0.0, 0.0, 32.585]], "elements": ["O", "O", "O", "O", "In", "In", "O", "O", "In", "In", "In", "In", "O", "O", "In", "In", "O", "O", "O", "O", "In", "In", "O", "O", "O", "O", "O", "O", "In", "In", "In", "In", "O", "O", "O", "O", "O", "O", "In", "In", "O", "O", "O", "O", "In", "In", "O", "O", "In", "In", "In", "In", "O", "O", "In", "In", "O", "O", "O", "O", "In", "In", "O", "O", "O", "O", "O", "O", "In", "In", "In", "In", "O", "O", "O", "O", "O", "O", "In", "In", "O", "O", "O", "O", "In", "In", "O", "O", "In", "In", "In", "In", "O", "O", "In", "In", "O", "O", "O", "O", "In", "In", "O", "O", "O", "O", "O", "O", "In", "In", "In", "In", "O", "O", "O", "O", "O", "O", "In", "In", "O", "O", "O", "O", "In", "In", "O", "O", "In", "In", "In", "In", "O", "O", "In", "In", "O", "O", "O", "O", "In", "In", "O", "O", "O", "O", "O", "O", "In", "In", "In", "In", "O", "O", "O", "O", "O", "O", "In", "In", "Rh", "Rh", "Rh", "Rh", "Rh", "Rh", "Rh", "Rh", "Rh", "Rh", "Rh", "Rh", "Rh", "Rh", "Rh", "Rh", "Rh", "Rh", "Rh", "Rh", "Rh", "Rh", "Rh", "Rh", "Rh", "Rh", "Rh", "Rh", "Rh", "Rh", "Rh", "Rh", "Rh", "Rh", "Rh", "Rh", "Rh", "Rh", "Rh", "Rh", "Rh", "Rh", "Rh", "Rh", "Rh", "Rh", "Rh", "Rh", "Rh", "Rh", "Rh", "Rh", "Rh", "Rh", "Rh", "Rh", "Rh", "Rh", "Rh", "Rh", "Rh", "Rh", "Rh", "Rh", "Rh", "Rh", "Rh", "Rh", "Rh", "Rh", "Rh", "Rh", "Rh", "Rh", "Rh", "Rh", "Rh", "Rh", "Rh", "Rh", "Rh", "Rh", "Rh", "Rh", "Rh", "Rh", "Rh", "Rh"], "positions_angstrom": [[-5.221, 8.37, 5.5], [3.55, 8.37, 5.5], [-7.953, 10.324, 5.558], [0.818, 10.324, 5.558], [-10.026, 10.097, 5.794], [-1.255, 10.097, 5.794], [-5.594, 14.026, 5.714], [-2.67, 5.756, 5.714], [-7.319, 8.248, 5.914], [1.453, 8.248, 5.914], [-1.456, 4.133, 5.922], [-4.379, 12.403, 5.922], [-0.337, 2.392, 5.707], [-3.261, 10.662, 5.707], [4.131, 6.4, 6.093], [-4.64, 6.4, 6.093], [2.006, 6.178, 6.046], [-6.766, 6.178, 6.046], [-0.716, 8.102, 6.023], [-9.488, 8.102, 6.023], [-4.563, 9.436, 7.237], [-1.639, 1.166, 7.237], [-0.419, 5.175, 7.426], [-3.342, 13.445, 7.426], [1.941, 2.932, 7.524], [-0.983, 11.202, 7.524], [-5.404, 11.446, 7.482], [-2.48, 3.176, 7.482], [-7.52, 11.087, 7.577], [1.252, 11.087, 7.577], [-1.666, 6.943, 7.495], [-4.59, 15.213, 7.495], [-7.813, 13.185, 7.729], [-4.889, 4.915, 7.729], [-6.687, 9.05, 7.808], [2.084, 9.05, 7.808], [5.048, 7.526, 7.733], [-3.724, 7.526, 7.733], [1.675, 5.075, 7.827], [-7.096, 5.075, 7.827], [-9.633, 8.266, 9.02], [-0.861, 8.266, 9.02], [-3.616, 10.112, 9.082], [-0.692, 1.842, 9.082], [-1.258, 3.982, 9.168], [-4.182, 12.252, 9.168], [2.256, 6.555, 9.336], [-6.516, 6.555, 9.336], [1.457, 2.078, 9.428], [-1.467, 10.348, 9.428], [-7.294, 14.472, 9.388], [-4.37, 6.202, 9.388], [-5.154, 14.119, 9.417], [-2.23, 5.849, 9.417], [-7.517, 8.417, 9.639], [1.255, 8.417, 9.639], [-8.092, 10.565, 9.661], [0.68, 10.565, 9.661], [0.834, 4.162, 9.713], [-2.09, 12.432, 9.713], [-1.653, 7.364, 10.9], [-4.577, 15.634, 10.9], [-7.909, 13.163, 11.02], [-4.986, 4.893, 11.02], [-4.985, 11.644, 11.035], [-2.061, 3.374, 11.035], [4.91, 7.481, 11.066], [-3.862, 7.481, 11.066], [-4.188, 9.584, 11.177], [-1.264, 1.314, 11.177], [1.66, 5.449, 11.177], [-7.112, 5.449, 11.177], [-6.275, 9.175, 11.279], [2.497, 9.175, 11.279], [-10.742, 9.514, 11.336], [-1.97, 9.514, 11.336], [0.427, 7.261, 11.34], [-8.344, 7.261, 11.34], [-7.112, 11.231, 11.419], [-4.188, 2.961, 11.419], [0.685, 4.24, 12.654], [-2.213, 12.506, 12.659], [-1.963, 6.224, 12.695], [-4.882, 14.498, 12.688], [-7.108, 14.335, 12.715], [-4.183, 6.066, 12.724], [-8.344, 10.187, 12.913], [0.438, 10.199, 12.939], [-1.465, 4.124, 12.997], [-4.369, 12.399, 12.978], [-7.3, 8.273, 12.959], [1.47, 8.278, 12.968], [2.498, 6.357, 13.023], [-6.269, 6.359, 13.021], [1.268, 2.192, 13.233], [-1.647, 10.46, 13.241], [-3.858, 10.294, 13.232], [-0.947, 2.023, 13.24], [-6.525, 12.293, 13.294], [-3.615, 4.024, 13.347], [1.247, 5.291, 14.495], [-1.644, 13.583, 14.51], [-6.259, 9.292, 14.585], [2.502, 9.3, 14.624], [4.906, 7.046, 14.577], [-3.872, 7.017, 14.604], [0.425, 7.35, 14.627], [-8.323, 7.357, 14.647], [-1.656, 6.958, 14.733], [-4.564, 15.225, 14.719], [-7.509, 11.107, 14.746], [1.259, 11.118, 14.814], [-10.715, 9.054, 14.896], [-1.956, 9.078, 14.934], [-0.881, 4.855, 14.973], [-3.766, 13.15, 14.928], [2.064, 3.37, 14.948], [-0.857, 11.664, 14.965], [-4.167, 9.152, 14.987], [-1.244, 0.901, 15.01], [-6.711, 12.437, 16.226], [-3.815, 4.123, 16.439], [2.264, 5.978, 16.22], [-6.446, 5.998, 16.256], [1.653, 8.133, 16.282], [-7.095, 8.162, 16.276], [-0.631, 2.356, 16.544], [-3.643, 10.673, 16.496], [4.397, 6.223, 16.522], [-4.355, 6.22, 16.61], [-10.177, 10.325, 16.621], [-1.472, 10.442, 16.647], [-8.042, 10.035, 16.601], [0.652, 9.982, 16.612], [-4.609, 12.534, 16.81], [-1.681, 4.192, 16.874], [-2.247, 6.446, 16.766], [-5.151, 14.687, 16.762], [3.785, 8.248, 16.877], [-4.985, 8.272, 16.868], [-7.563, 11.574, 18.06], [-4.583, 3.008, 18.212], [-10.656, 9.035, 18.263], [-2.038, 9.233, 18.318], [0.787, 7.46, 18.07], [-7.95, 7.502, 18.07], [2.02, 3.4, 18.278], [-0.782, 11.816, 18.248], [1.595, 5.486, 18.2], [-7.09, 5.575, 18.259], [-4.207, 9.588, 18.286], [-1.104, 1.135, 18.337], [-0.589, 5.006, 18.488], [-3.323, 13.14, 18.408], [3.851, 5.5, 18.488], [-4.81, 5.851, 18.819], [-5.538, 11.355, 18.506], [-2.504, 2.767, 18.466], [-1.288, 7.2, 18.418], [-9.967, 7.039, 18.451], [-1.385, 17.333, 20.596], [-2.415, 14.777, 20.674], [2.359, 20.556, 20.456], [1.251, 17.635, 20.766], [-3.05, 19.614, 20.521], [-4.099, 17.133, 20.531], [-5.131, 14.371, 20.701], [-0.228, 19.924, 20.553], [-5.648, 19.267, 20.634], [-6.726, 16.55, 20.695], [-1.899, 22.29, 20.523], [-7.152, 21.515, 20.524], [-8.318, 18.985, 20.54], [-3.508, 24.544, 20.612], [-4.537, 21.898, 20.792], [-8.809, 23.774, 20.643], [-9.922, 21.23, 20.485], [-10.959, 18.415, 20.658], [-6.085, 24.146, 20.749], [0.242, 15.103, 20.551], [-12.56, 20.585, 20.552], [-7.758, 26.313, 20.495], [-0.195, 18.408, 22.748], [-1.189, 15.75, 22.728], [-2.289, 13.124, 22.711], [2.508, 18.853, 22.671], [-1.762, 20.635, 22.66], [-2.826, 18.031, 22.682], [-3.896, 15.435, 22.75], [0.898, 20.991, 22.728], [-4.424, 20.242, 22.797], [-5.497, 17.656, 22.752], [-6.565, 14.961, 22.77], [-6.032, 22.51, 22.793], [-7.086, 19.91, 22.713], [-8.148, 17.337, 22.718], [-3.322, 22.941, 22.754], [-7.622, 24.781, 22.744], [-8.665, 22.126, 22.7], [-9.755, 19.576, 22.692], [-4.918, 25.182, 22.811], [-10.266, 24.349, 22.795], [-11.346, 21.748, 22.718], [-12.418, 19.106, 22.728], [1.05, 19.434, 24.845], [-0.013, 16.802, 24.845], [-1.076, 14.171, 24.845], [-2.139, 11.54, 24.845], [-0.545, 21.689, 24.845], [-1.608, 19.058, 24.845], [-2.671, 16.426, 24.845], [-3.734, 13.795, 24.845], [-3.203, 21.313, 24.845], [-4.266, 18.682, 24.845], [-5.329, 16.05, 24.845], [-4.798, 23.569, 24.845], [-5.861, 20.937, 24.845], [-6.924, 18.306, 24.845], [-7.987, 15.675, 24.845], [-6.392, 25.824, 24.845], [-7.456, 23.193, 24.845], [-8.519, 20.561, 24.845], [-9.582, 17.93, 24.845], [-9.05, 25.448, 24.845], [-10.114, 22.817, 24.845], [-11.177, 20.186, 24.845], [-1.431, 17.429, 27.032], [-2.494, 14.798, 27.032], [2.291, 20.436, 27.032], [1.227, 17.805, 27.032], [-3.026, 19.684, 27.032], [-4.089, 17.053, 27.032], [-5.152, 14.422, 27.032], [-0.367, 20.06, 27.032], [-5.684, 19.308, 27.032], [-6.747, 16.677, 27.032], [-1.962, 22.316, 27.032], [-7.278, 21.564, 27.032], [-8.342, 18.932, 27.032], [-3.557, 24.571, 27.032], [-4.62, 21.94, 27.032], [-8.873, 23.819, 27.032], [-9.936, 21.188, 27.032], [-11.0, 18.557, 27.032], [-6.215, 24.195, 27.032], [0.164, 15.174, 27.032], [-12.594, 20.812, 27.032], [-7.81, 26.451, 27.032]]}, "notes_on_the_results": {"warnings": ["The ceramic's highest atom, from which the height is taken, is one O that stands 0.31 Å higher than the top of the bare face. It needn't have risen alone."]}, "run_times": ["search of a film's placings with PET-MAD (248 atoms): 169 s on 16 vCPUs (AMD EPYC).", "r²SCAN+rVV10 relaxation of a slab (248 atoms): 442 s on 60 vCPUs (AMD EPYC).", "r²SCAN+rVV10 relaxation of a slab, 4 runs (88 to 160 atoms): 180 to 1,300 s each on 16 vCPUs (AMD EPYC, Intel Xeon).", "r²SCAN+rVV10 levels of a slab (248 atoms): 333 s on 60 vCPUs (Intel Xeon)."]}